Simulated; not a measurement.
{"material": "amorphous SiO₂/largely crystalline HfO₂ with an oxide layer of Sc, at 3.6×10¹⁴ cations/cm²", "family": "thinner and thicker dipole layers between amorphous silica and largely crystalline hafnia", "design": {"dopant": "Sc", "codopant": null, "share": 50, "cations": 4}, "added_cations_1e14_per_cm2": {"Sc": 3.63}, "method": "Learned potentials made this structure. NEP89 quenched the two films, and PET-MAD relaxed them, and then, with every mass set to 25 u, melted the middle of the stack at 5000 K, held it at 3200 K for 4.5 ps, cooled it to 1400 K in 9 ps and then to 100 K, and relaxed it. r²SCAN at 500 eV (PAW, Γ point, dipole correction) then relaxed it for up to 12 steps, towards 0.12 eV/Å. Atoms tagged 0 stayed where the potentials put them, and those tagged 2 moved as one body. The undoped stacks' and crystalline oxides' values were calculated beforehand in the DFT code, with the same PAW files. A threshold shift is the vacuum step of a blank, which is the same stack with a layer of HfO₂, less this stack's. The blank's layer has as many cations as this one. What HSE06 adds to the blank is taken from a blank with eight. No cell was tested for whether bonds still join the silica to the hafnia.", "check_against_measurements": "At this dose the method failed its check. With La, Al and Y, mean shifts from the blank were 0.165 V off, where predicting no shift gives 0.166, though the three came out in the measured order. From the stack with no layer, which wasn't the check's zero, they were 0.05 V off. The measured values were interpolated or scaled from other doses, and the other elements and quantities are unchecked at this one. Measured with Sc alone, in other stacks: −0.05 V for a whole film of its oxide, with fixed charge taken out (Adachi et al., ECS Transactions 11(4), 157, 2007).", "limits": "There is no silicon channel, gate metal or fixed charge, and the layer was put at the interface by hand. The potentials have no explicit long-range electrostatics. PET-MAD's energies favour large dipoles more than r²SCAN's do, so it probably exaggerates differences between layers. The slab's free faces can set its gap. The melt's height is fixed by an assumed volume for each oxide, which the added thickness mostly repeats.", "note": "This is one small glass. Its step scatters from glass to glass by 0.6 to 1.2 V, depending on the layer, so only the mean of many is a prediction. A state's shares are as the DFT code divides it among the atoms, and another division would give other shares.", "zero_of_the_shifts": "The blank only adds HfO₂ to HfO₂, which should shift nothing, yet its vacuum step lies 0.21 ± 0.05 V from that of the stack with no layer, for an unknown cause. So the zero of these shifts is unsure by about that much, and those from the blank were mostly more negative than the measured ones. This layer's mean shift is negative from the blank and positive from the stack with no layer, so the calculation doesn't show which way it moves a threshold.", "threshold_shift_of_all_cells_V": {"mean": -0.007, "standard_error": 0.067, "cells": 128, "mean_from_the_stack_with_no_layer": 0.206}, "r2SCAN": {"vacuum_step_hafnia_less_silica_eV": -1.815, "slab_gap_eV": 4.355, "highest_filled_state_shares": {"Si": 0.02, "O": 0.94, "Hf": 0.02, "Sc": 0.02}, "lowest_empty_state_shares": {"Si": 0.0, "O": 0.4, "Hf": 0.6, "Sc": 0.0}, "threshold_shift_V": 0.229, "largest_force_left_eV_per_angstrom": 0.114, "dopants": {"Sc": {"effective_coordination_number": 4.56, "oxygen_bond_angstrom": 2.04, "share_of_its_oxygens_on_Si": 0.35, "share_of_its_oxygens_on_Hf": 0.76}}, "Si_O_Si_bridges": 44, "oxygens_on_one_Si": 8, "O_O_bonds": 0}, "structure_from_the_learned_potentials": {"cell_angstrom": [10.5, 10.5, 28.0], "elements": "Si Si Si Si O Si O O O O O O O O Si O Si O O O O Si Si O Si O Si Si O Si O Si O O Si O O Si Si O Si O O O Si O Si O O O O O O O O Si O O O Si O O O O O O Si O O O Si O O O O Hf Hf Hf O O Hf O Hf O Hf O O Hf O O Hf Hf O O Hf Hf O O Hf Hf O O O O Hf O O Hf O Hf O O Hf O O O O O O O Hf O O O O Hf Hf O O O O O Hf Hf O O O O O O O O Hf Hf O Sc Sc O Sc O O O Sc O", "tags": "1011010101001010100110011001000000101001000111001101111100101101010111101222222221111221111221211111112211122121212122121112112122111222121222221111111111", "positions_angstrom": [[5.242, 10.088, 11.772], [0.029, 0.477, 6.414], [3.598, 1.918, 11.972], [1.344, 1.042, 10.038], [0.359, 4.674, 5.775], [9.329, 2.543, 11.27], [9.82, 3.483, 7.797], [8.391, 1.301, 11.782], [0.684, 6.24, 7.985], [6.786, 9.704, 12.111], [0.181, 1.954, 5.763], [3.672, 9.9, 8.066], [10.075, 7.636, 10.351], [10.15, 7.222, 5.786], [4.284, 3.996, 9.683], [7.643, 7.976, 5.864], [10.267, 6.279, 9.381], [6.54, 6.491, 7.662], [8.519, 3.264, 5.494], [5.089, 10.319, 10.193], [1.408, 8.44, 12.277], [5.299, 6.483, 8.674], [2.772, 0.63, 7.465], [2.816, 2.269, 13.353], [8.248, 10.233, 11.497], [7.267, 3.893, 7.716], [9.726, 9.904, 8.935], [5.945, 5.591, 15.172], [4.418, 3.445, 8.166], [9.18, 8.419, 6.291], [9.658, 9.838, 5.615], [4.358, 3.107, 6.595], [4.987, 6.878, 5.583], [2.139, 1.494, 8.693], [2.088, 5.273, 11.058], [1.559, 10.446, 6.623], [4.26, 8.843, 12.348], [0.732, 6.16, 6.355], [6.57, 6.749, 6.074], [5.228, 7.96, 9.301], [3.713, 6.039, 6.246], [9.44, 8.628, 7.91], [3.912, 6.239, 7.85], [4.381, 2.941, 10.943], [4.234, 9.221, 9.369], [3.001, 6.603, 11.362], [8.556, 4.02, 8.671], [9.779, 0.637, 7.859], [4.8, 0.933, 12.521], [9.809, 7.063, 13.104], [2.232, 6.563, 5.853], [0.184, 2.041, 10.493], [5.347, 5.26, 9.764], [9.447, 9.419, 12.195], [8.445, 3.27, 10.095], [10.325, 8.078, 11.949], [7.074, 5.351, 5.423], [8.817, 5.601, 8.994], [9.786, 3.335, 12.568], [9.993, 3.36, 6.186], [0.577, 5.428, 10.49], [2.504, 1.001, 11.166], [3.708, 4.437, 5.898], [0.608, 10.096, 9.77], [3.584, 1.677, 6.506], [2.061, 4.526, 12.436], [7.146, 3.866, 6.092], [2.781, 4.528, 9.81], [2.898, 8.844, 10.17], [8.414, 10.005, 9.891], [2.87, 8.17, 11.626], [5.812, 2.971, 5.862], [0.892, 2.744, 18.36], [0.699, 6.654, 22.524], [7.703, 6.654, 22.517], [4.202, 0.035, 21.046], [5.951, 2.7, 22.147], [7.702, 0.037, 21.048], [5.952, 4.17, 20.754], [9.454, 6.699, 20.561], [9.451, 2.699, 22.153], [5.958, 0.27, 16.998], [4.044, 9.465, 17.131], [3.661, 2.294, 16.672], [0.702, 9.332, 17.271], [5.953, 6.698, 20.561], [9.452, 4.171, 20.762], [4.384, 4.141, 17.225], [5.032, 4.276, 15.211], [4.269, 5.555, 18.866], [7.592, 9.586, 16.87], [7.702, 5.285, 21.044], [7.698, 3.847, 22.574], [0.672, 5.532, 18.876], [0.702, 5.287, 21.049], [9.423, 6.492, 14.962], [6.293, 3.212, 17.569], [0.638, 8.05, 18.766], [0.605, 4.122, 16.831], [2.547, 1.645, 18.436], [0.727, 0.234, 18.917], [4.124, 2.855, 18.935], [2.448, 1.451, 20.564], [2.451, 9.423, 20.763], [9.598, 1.493, 18.414], [7.712, 0.682, 18.877], [4.121, 0.227, 18.849], [0.7, 0.037, 21.049], [5.954, 1.447, 20.564], [5.888, 7.053, 18.442], [2.448, 6.702, 20.566], [1.214, 2.69, 15.513], [4.202, 5.286, 21.045], [5.688, 8.308, 16.698], [4.203, 6.652, 22.519], [4.087, 9.977, 15.143], [9.451, 9.422, 20.758], [4.202, 3.845, 22.572], [2.207, 0.218, 16.856], [5.952, 9.42, 20.757], [5.792, 1.567, 18.496], [9.16, 3.034, 17.231], [7.712, 5.573, 18.896], [0.701, 1.405, 22.524], [9.872, 7.957, 16.384], [9.485, 6.866, 18.464], [2.452, 2.699, 22.149], [9.478, 0.041, 16.985], [7.7, 9.096, 22.574], [0.698, 9.097, 22.575], [4.148, 8.037, 18.698], [2.48, 5.066, 17.056], [2.443, 6.704, 18.412], [2.45, 7.95, 22.151], [4.202, 9.094, 22.573], [0.702, 3.847, 22.577], [2.388, 8.134, 16.894], [7.702, 1.404, 22.523], [7.759, 8.119, 18.309], [4.201, 1.403, 22.518], [2.452, 4.172, 20.76], [9.451, 1.45, 20.567], [5.952, 7.948, 22.147], [9.451, 7.948, 22.147], [7.613, 5.439, 15.108], [5.619, 8.728, 14.536], [2.896, 1.357, 15.16], [0.28, 5.078, 14.914], [7.762, 4.471, 17.156], [9.495, 5.553, 16.944], [5.902, 5.754, 16.881], [7.502, 9.099, 15.008], [0.925, 3.572, 13.629], [5.449, 6.816, 14.307]]}, "structure_after_r2SCAN": {"cell_angstrom": [10.5, 10.5, 28.0], "elements": "Si Si Si Si O Si O O O O O O O O Si O Si O O O O Si Si O Si O Si Si O Si O Si O O Si O O Si Si O Si O O O Si O Si O O O O O O O O Si O O O Si O O O O O O Si O O O Si O O O O Hf Hf Hf O O Hf O Hf O Hf O O Hf O O Hf Hf O O Hf Hf O O Hf Hf O O O O Hf O O Hf O Hf O O Hf O O O O O O O Hf O O O O Hf Hf O O O O O Hf Hf O O O O O O O O Hf Hf O Sc Sc O Sc O O O Sc O", "tags": "1011010101001010100110011001000000101001000111001101111100101101010111101222222221111221111221211111112211122121212122121112112122111222121222221111111111", "positions_angstrom": [[5.231, 10.053, 11.758], [0.029, 0.477, 6.414], [3.62, 1.892, 11.922], [1.348, 1.025, 10.031], [0.359, 4.674, 5.775], [9.322, 2.517, 11.272], [9.82, 3.483, 7.797], [8.384, 1.26, 11.769], [0.684, 6.24, 7.985], [6.775, 9.655, 12.102], [0.181, 1.954, 5.763], [3.672, 9.9, 8.066], [10.138, 7.623, 10.328], [10.15, 7.222, 5.786], [4.287, 4.011, 9.667], [7.643, 7.976, 5.864], [10.277, 6.255, 9.374], [6.54, 6.491, 7.662], [8.519, 3.264, 5.494], [5.063, 10.3, 10.187], [1.412, 8.54, 12.26], [5.299, 6.483, 8.674], [2.772, 0.63, 7.465], [2.847, 2.161, 13.323], [8.241, 10.191, 11.496], [7.267, 3.893, 7.716], [9.726, 9.904, 8.935], [6.102, 5.36, 14.98], [4.418, 3.445, 8.166], [9.18, 8.419, 6.291], [9.658, 9.838, 5.615], [4.358, 3.107, 6.595], [4.987, 6.878, 5.583], [2.139, 1.494, 8.693], [2.053, 5.212, 11.038], [1.559, 10.446, 6.623], [4.254, 8.802, 12.296], [0.732, 6.16, 6.355], [6.57, 6.749, 6.074], [5.252, 7.96, 9.299], [3.713, 6.039, 6.246], [9.44, 8.628, 7.91], [3.912, 6.239, 7.85], [4.378, 2.93, 10.905], [4.227, 9.194, 9.356], [2.882, 6.558, 11.482], [8.556, 4.02, 8.671], [9.779, 0.637, 7.859], [4.825, 0.915, 12.492], [9.938, 6.966, 13.024], [2.232, 6.563, 5.853], [0.188, 2.013, 10.513], [5.36, 5.264, 9.766], [9.415, 9.351, 12.202], [8.453, 3.26, 10.097], [10.361, 8.065, 11.918], [7.074, 5.351, 5.423], [8.817, 5.601, 8.994], [9.791, 3.262, 12.595], [9.993, 3.36, 6.186], [0.542, 5.358, 10.476], [2.531, 0.952, 11.133], [3.708, 4.437, 5.898], [0.61, 10.082, 9.767], [3.584, 1.677, 6.506], [2.089, 4.299, 12.305], [7.146, 3.866, 6.092], [2.799, 4.584, 9.761], [2.894, 8.736, 10.121], [8.413, 9.974, 9.892], [2.848, 8.145, 11.613], [5.812, 2.971, 5.862], [1.039, 2.512, 18.246], [0.851, 6.411, 22.352], [7.854, 6.411, 22.345], [4.354, -0.208, 20.874], [6.103, 2.457, 21.975], [7.853, -0.206, 20.876], [6.103, 3.927, 20.582], [9.605, 6.456, 20.389], [9.602, 2.456, 21.981], [6.104, 0.051, 16.826], [4.197, 9.224, 16.976], [3.851, 2.033, 16.517], [0.855, 9.087, 17.106], [6.104, 6.455, 20.389], [9.604, 3.927, 20.591], [4.532, 3.91, 17.046], [5.177, 4.049, 15.03], [4.444, 5.317, 18.694], [7.74, 9.383, 16.741], [7.854, 5.042, 20.872], [7.849, 3.604, 22.402], [0.816, 5.283, 18.701], [0.854, 5.044, 20.877], [9.571, 6.262, 14.828], [6.433, 2.992, 17.424], [0.793, 7.809, 18.604], [0.737, 3.911, 16.739], [2.689, 1.414, 18.271], [0.886, -0.009, 18.751], [4.254, 2.632, 18.77], [2.6, 1.208, 20.392], [2.602, 9.18, 20.591], [9.756, 1.252, 18.251], [7.86, 0.432, 18.698], [4.267, -0.009, 18.681], [0.851, -0.206, 20.878], [6.105, 1.204, 20.392], [6.048, 6.809, 18.275], [2.599, 6.458, 20.394], [1.336, 2.467, 15.455], [4.353, 5.043, 20.873], [5.851, 8.084, 16.549], [4.355, 6.409, 22.347], [4.254, 9.758, 15.001], [9.602, 9.179, 20.586], [4.354, 3.602, 22.4], [2.352, -0.018, 16.69], [6.104, 9.176, 20.585], [5.926, 1.34, 18.322], [9.306, 2.808, 17.105], [7.847, 5.338, 18.727], [0.852, 1.162, 22.352], [10.038, 7.711, 16.23], [9.629, 6.636, 18.304], [2.603, 2.456, 21.978], [9.636, -0.197, 16.831], [7.852, 8.853, 22.402], [0.85, 8.854, 22.403], [4.303, 7.797, 18.541], [2.639, 4.836, 16.914], [2.607, 6.471, 18.245], [2.602, 7.706, 21.979], [4.354, 8.851, 22.401], [0.853, 3.604, 22.405], [2.548, 7.895, 16.734], [7.853, 1.161, 22.351], [7.921, 7.884, 18.148], [4.352, 1.16, 22.346], [2.603, 3.929, 20.588], [9.602, 1.207, 20.395], [6.103, 7.705, 21.975], [9.602, 7.705, 21.975], [7.766, 5.187, 14.936], [5.808, 8.512, 14.403], [3.051, 1.102, 15.025], [0.474, 4.905, 14.818], [7.897, 4.231, 16.974], [9.611, 5.323, 16.797], [6.046, 5.532, 16.69], [7.672, 8.899, 14.88], [1.013, 3.364, 13.577], [5.642, 6.599, 14.111]]}, "run_times": ["melt and quench of 2 cells with the learned potential PET-MAD, 64 runs (154 atoms): 1,883 to 4,346 s each on 4 vCPUs (AMD EPYC, Intel Xeon).", "r²SCAN relaxation, 128 runs (154 atoms): 101 to 874 s each on 16 vCPUs (AMD EPYC, Intel Xeon).", "HSE06 single point, 4 runs (154 atoms): 328 to 434 s each on 16 vCPUs (AMD EPYC)."]}